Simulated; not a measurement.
{"film": "amorphous InGaZnO₄ of low density (5.53 g/cm³)", "defect": "an oxygen vacancy", "series": "Oxygen vacancies in amorphous InGaZnO₄ of low density (5.53 g/cm³), from site to site", "method": "Plane-wave PAW DFT in our DFT code, at the one k-point (¼, ¼, ¼) and at the film's own fixed lattice. r²SCAN found the structures, with the middle of a smooth cutoff at 330 eV in the searches and then at 540 eV. HSE06, DD-PBE0 and HISS are single points at those structures, at 510 eV. DD-PBE0 has 1/ε∞ = 0.292 of exact exchange, by the film's calculated ε∞, and HISS is a double range-separated hybrid. An even number of electrons was relaxed without spin, and then tested for a lower magnetic state in r²SCAN, but in the hybrids only at saddles with a narrow gap. \"HSE06, relaxed\" is no single point, but has each structure converged again in HSE06. At each charge DFT relaxed starting structures about the site, and for a full shell that stayed there a learned potential proposed more. The lowest form at the site was taken, which needn't be the lowest in the cell. Where hops were searched, it then settled, step by step, into any lower minimum that it reaches with its electrons kept, either over less than 0.2 eV or, if that minimum is no hop away, by a way no higher than its lowest hop. Values are for the settled form unless they say otherwise. A vacancy lies at that O site of the perfect film which is left over when all O are matched to those by the least movement, so it can move while trapped electrons stay on some of the same metals. An ionised one often settles at another site, and its main level then includes that move. Annealing, which wasn't done, would let an ionised one find lower sites and the glass close up further about it, and so raise its levels. A formation energy has the Fermi level at the conduction edge, counts O from ½O₂ and H from ½H₂ at rest, and has Kumagai and Oba's correction for a charge's images. A level (q/q′) is the Fermi level at which those charges tie. Levels are counted from the same method's conduction edge in the perfect cell, with its atoms at rest, so a negative one is in the gap and a positive one in the band. That edge is at Γ, from a 2×2×2 mesh. Electrons that spread over more than a quarter of the atoms are the band's, and give no value. Atoms' shares and charges, lengths and harmonic wavenumbers are r²SCAN's. A free energy adds the ideal gas and three modes for each atom that comes or goes, and no other change in the film's vibrations or edges. To see whether the glass itself had relaxed, each full shell's form was undone, with any missing O put back in the best of up to 25 holes. A form one hop away wasn't, and may include such a gain. It's the end of one of the lowest few hops, and others may end lower. In, Ga and Zn count as bonded to O within 2.65, 2.35 and 2.5 Å, and to H within 2.45, 2.2 and 2.25. A bond to O is broken or made if it passes that by 0.15 Å on both sides. Coordinates are in Å from the O, the vacant site, the H or the middle of two H.", "film's_making": "The film is modelled by 8 cubic, periodic and stoichiometric cells of 168 atoms, with no surface and no hydrogen of their own. A learned potential cooled each from a melt, at 10 K/ps from 1,900 to 700 K, in a swollen box that it then released, which left it less dense, with wider voids. r²SCAN relaxed the cells to zero pressure, though a cube keeps a shear stress of about 1 GPa, and aged them: it put a vacancy (neutral, and +2) or a proton at each O, or a hydride beside each metal atom, relaxed, undid that and relaxed again, and kept any form that was over 0.04 eV lower with no O–O or metal–metal bond. A wider search can still find lower ones. A sputtered or ALD film isn't made so, and its structure may differ.", "known_errors": "At 34 sites r²SCAN's search was repeated with twice the effort and another seed. Of their 60 forms, 49 kept their energy within 0.05 eV. Seven came out lower, by up to 0.4 eV (about 30% of r²SCAN's gap), and four higher, by up to 0.75. Forms in five compositions were relaxed again in cells eight times as large, in r²SCAN at the lower cutoff and with no new search. Some bare vacancies then gave their electrons to the band, and fell by 0.4 to 1.5 eV (30% of r²SCAN's gap or more), so the small cell can hold forms that a film wouldn't. They were all three neutral ones whose filled level lay within 0.3 eV of the conduction edge, three of 13 from there to 0.7, and seven of nine at +1 within 0.6, but none of 13 deeper forms. With electrons kept at the defect, 39 levels moved by 0.05 eV (root mean square; 4% of that gap), and 81 formation energies by 0.06, but 20 others, in which more than five atoms move over 0.5 Å, by 0.18 (15%). At the same structures, 16 r²SCAN levels differed in VASP by 0.04 eV, and 40 formation energies by 0.07 (root mean squares; 3 and 5% of the gap). From each method's conduction edge, 29 levels lay on average 0.57 eV higher in r²SCAN than in the RPA with G₀W₀'s edge, and 0.40 higher in HSE06 (19 and 14% of G₀W₀'s gap). DD-PBE0's and HISS's differed from the RPA's by 2 and 5% of it (root mean squares), though their gaps are 17% wider. Where the ionised vacancy barely stays at its site, how far it settles depends on the search. ", "lab_check": "We found no measured thermodynamic level or formation energy of this defect in an amorphous film, so those and their trends with composition are unchecked. In crystalline ZnO, each method makes the vacancy deep, with no stable +1 charge, as is observed. Its filled level's depth there was 32% (1.0 eV) less than its absorption peak's energy in HSE06, which misses our bar of 0.8 eV, and 9 to 11% less in DD-PBE0 and HISS. With no bar set, 53 neutral vacancies' filled levels in amorphous InGaZnO₄ were compared with the mean optical depths of states in two sorts of transistor, which were put down to vacancies only by comparison with DFT. On average HSE06's were 17 and 31% too shallow, DD-PBE0's 36 and 13% too deep, and HISS's within 15%. HSE06's gap of amorphous InGaZnO₄ is 21% under measured ones, and DD-PBE0's and HISS's are 8 to 9% over.", "cell": {"atoms": "In24 Ga24 Zn24 O96", "side_Å": 12.94, "film's_density_g/cm³": 5.53}, "site": "cell 2, site 166 (In3Ga), an O that was chosen at random, apart from its cell's others", "that_O_in_the_perfect_film": {"its_metals_(and_how_many_O_each_has)": "Ga at 1.87 Å (4 O), In at 2.11 Å (5 O), In at 2.24 Å (6 O), In at 2.42 Å (5 O)", "Bader_charge_e": -1.32, "electron's_potential_energy_over_the_mean_at_O_eV": -0.03, "atoms_within_3.5_Å_xyz": "O 0.00 0.00 0.00; Ga -0.69 -0.25 -1.72; In -1.41 -0.74 1.38; In 0.25 1.95 1.07; In 2.37 -0.47 -0.16; O 2.23 1.59 0.12; O -0.66 0.76 2.61; O 0.31 1.02 -2.68; O 1.64 -2.37 0.47; O -0.55 -2.02 -2.12; O -2.41 0.40 -1.79; O -0.16 3.00 -0.70; O -2.37 -2.22 0.23; O 2.25 -1.19 -2.13; Zn 1.06 -2.86 -1.30; O -3.33 0.17 1.05"}, "cell's_gap_eV": {"r²SCAN": 1.25, "HSE06": 2.41, "DD-PBE0": 3.51, "HISS": 3.3, "HSE06, relaxed": 2.49}, "calculated_static_permittivity_in_the_correction": 11.0, "charges": [{"charge": "+2", "starting_structures": "29, of which 2 went to another place or bonding", "film's_change": {"furthest_move": "O by 2.08 Å", "move_over_0.5_Å": "8 O, 1 In, 2 Zn and 2 Ga", "bonds_broken": "5 In–O, 1 Ga–O and 2 Zn–O", "bonds_made": "2 In–O, 1 Ga–O and 3 Zn–O"}, "atoms_within_3.5_Å_xyz": "O 0.75 -1.38 0.14; In -1.06 -0.79 1.10; O -2.04 0.31 -0.56; Ga -1.17 -0.10 -2.18; In 0.27 2.22 1.09; O -0.49 0.77 2.32; In 2.53 -0.40 -0.27; O 2.11 1.60 0.09; O 0.23 1.05 -2.68; Zn 0.77 -2.52 -1.45; O -0.89 -1.89 -2.35; O -0.21 3.05 -0.75; O -2.43 -2.18 0.33; O 2.24 -1.23 -2.20", "formation_energy_eV": {"r²SCAN": 3.34, "HSE06": 3.61, "DD-PBE0": 4.66, "HISS": 4.89, "HSE06, relaxed": 3.67}, "of_which_the_images'_correction_in_r²SCAN_eV": 0.38, "a_lower_form_one_hop_away": {"hop": "the vacancy moves", "barrier_in_r²SCAN_eV": 0.64, "formation_energy_eV": {"r²SCAN": 2.63, "HSE06": 3.02, "DD-PBE0": 4.07, "HISS": 4.33, "HSE06, relaxed": 3.09}}}, {"charge": "+1", "starting_structures": "6, of which 2 gave electrons to the conduction band", "trapped_electrons": {"of_the_highest_filled_level": "Ga with 3 O has 18% (and gains 0.32 e), In with 5 O has 18% (and gains 0.33 e)", "closest_of_those_metals": "Ga–In at 2.99 Å, against 3.23 in the perfect film"}, "film's_change": {"furthest_move": "Zn by 0.81 Å", "move_over_0.5_Å": "2 Zn and 1 O", "bonds_broken": "1 In–O and 2 Zn–O", "bonds_made": "1 In–O and 3 Zn–O"}, "trapped_electrons'_Kohn–Sham_level_eV": {"r²SCAN": -0.74, "HSE06": -1.32, "DD-PBE0": -2.3, "HISS": -1.93, "HSE06, relaxed": -1.37}, "formation_energy_eV": {"r²SCAN": 4.16, "HSE06": 4.23, "DD-PBE0": 4.79, "HISS": 5.05, "HSE06, relaxed": 4.25}, "of_which_the_images'_correction_in_r²SCAN_eV": 0.14}, {"charge": "0", "starting_structures": "35, of which 7 gave electrons to the conduction band", "trapped_electrons": {"of_the_highest_filled_level": "Ga with 3 O has 18% (and gains 0.55 e), In with 4 O has 18% (and gains 0.58 e)", "closest_of_those_metals": "Ga–In at 2.65 Å, against 3.23 in the perfect film"}, "film's_change": {"furthest_move": "Zn by 0.66 Å", "move_over_0.5_Å": "1 Zn", "bonds_broken": "1 In–O and 1 Zn–O", "bonds_made": "2 Zn–O"}, "atoms_within_3.5_Å_xyz": "In -1.17 -0.72 0.98; Ga -0.78 -0.23 -1.60; O 1.93 1.38 0.12; In 0.20 2.09 1.19; In 2.54 -0.54 -0.18; O -0.63 0.69 2.53; O 1.46 -2.24 0.45; O 0.26 0.99 -2.62; O -0.58 -1.98 -2.16; O -0.27 2.99 -0.64; O -2.49 0.41 -1.98; Zn 1.00 -2.82 -1.33; O 2.26 -1.22 -2.13; O -2.47 -2.26 0.20; O -3.24 0.16 1.00; O -0.67 -2.28 2.45; In 1.56 2.71 -1.58", "trapped_electrons'_Kohn–Sham_level_eV": {"r²SCAN": -0.76, "HSE06": -1.39, "DD-PBE0": -2.36, "HISS": -1.96, "HSE06, relaxed": -1.44}, "formation_energy_eV": {"r²SCAN": 3.74, "HSE06": 3.49, "DD-PBE0": 3.58, "HISS": 3.91, "HSE06, relaxed": 3.49}}], "level_(+2/0)_from_the_conduction_edge_eV": {"r²SCAN": 0.2, "HSE06": -0.06, "DD-PBE0": -0.54, "HISS": -0.49, "HSE06, relaxed": -0.09}, "that_level_with_the_lower_forms_one_hop_away_eV": {"r²SCAN": 0.56, "HSE06": 0.24, "DD-PBE0": -0.25, "HISS": -0.21, "HSE06, relaxed": 0.2}, "stable_charge_at_the_conduction_edge,_before_any_hop": {"r²SCAN": "+2", "HSE06": "0", "DD-PBE0": "0", "HISS": "0", "HSE06, relaxed": "0"}, "those_methods_agree_on_it": false, "levels_with_every_charge_at_the_chosen_site_eV": {"(+2/+1)": {"r²SCAN": 0.81, "HSE06": 0.61, "DD-PBE0": 0.13, "HISS": 0.16, "HSE06, relaxed": 0.59}, "(+1/0)": {"r²SCAN": -0.41, "HSE06": -0.74, "DD-PBE0": -1.21, "HISS": -1.14, "HSE06, relaxed": -0.76}}, "correlation_energy_U_there,_the_second_electron's_level_less_the_first's_eV": {"r²SCAN": -1.23, "HSE06": -1.35, "DD-PBE0": -1.34, "HISS": -1.3, "HSE06, relaxed": -1.35}, "notes": ["At charge +2, the film doesn't go back once the defect is undone, but in r²SCAN stays 1.24 eV over where it began.", "At charge +1, the program warns of unconfirmed_state in HSE06, DD-PBE0 and HISS.", "In HSE06 and relaxed HSE06, the other charge is the stable one after that hop."], "note_on_the_runs": "A run of rough relaxations has up to four, with the time of all and the steps of the longest.", "run_times": ["rough r²SCAN relaxations of a search, in our DFT code, 35 runs (167 to 168 atoms): 52 to 605 s each on 8 vCPUs (AMD EPYC, Intel Xeon).", "relaxations with a learned potential, and not DFT, 2 runs (167 atoms): 7 to 8 s each on one shared H100.", "r²SCAN relaxation and single point, in our DFT code, 6 runs (167 to 168 atoms): 222 to 547 s each on 8 vCPUs (AMD EPYC).", "single points in HSE06, DD-PBE0, HISS, with the search for lower states, in our DFT code, 2 runs (167 to 168 atoms): 53 to 61 s each on one H200.", "HSE06 relaxation and single point, in our DFT code, 3 runs (167 to 168 atoms): 19 to 28 s each on one H200.", "rough r²SCAN relaxations of a search, in our DFT code, 4 runs (167 atoms): 186 to 323 s each on 4 vCPUs (AMD EPYC).", "single points in HSE06, DD-PBE0, HISS, with the search for lower states, in our DFT code, 2 runs (167 atoms): 44 to 207 s each on one H100.", "HSE06 relaxation and single point, in our DFT code (167 atoms): 82 s on one H100.", "the molecule O₂ in each method, in our DFT code (2 atoms): 229 s on 8 vCPUs (AMD EPYC).", "r²SCAN force constants by finite differences, in our DFT code (168 atoms): 307 s on 8 vCPUs (AMD EPYC).", "single points in r²SCAN, HSE06, DD-PBE0, HISS, with the search for lower states, in our DFT code (168 atoms): 119 s on one H200.", "single points in HSE06, with the search for lower states, in our DFT code (168 atoms): 36 s on one H200."]}